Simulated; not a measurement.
{"formula": "ScCu5Au6", "space_group": "Cmmm", "property": "relaxed structure and formation energy", "method": {"name": "r²SCAN", "program": "our DFT code", "known_error": "On alloys and other crystals with few anions or none in our tests, it missed measured formation enthalpies by 0.05 eV per atom and volumes by 1.5% on average. Its competing phases and elements may have used any of our builds. Put on one zero, their energies agreed within 0.13 meV per atom in nine of ten, but about one magnetic run in fifty ended in another state."}, "notes": ["A learned potential took the relaxation's first steps, and DFT finished it. No distortion of lower symmetry was looked for, except any that an order of spins or orbitals brings, so the crystal may be unstable against one.", "The values with spin–orbit coupling rest on a further run, with no atom moved. All the others leave it out. In our tests on six compounds, our DFT code and VASP differed by 0.01 eV per atom on average in the coupling's effect on the formation energy.", "The hull is built from a list of measured and predicted phases of these elements, in the same method. Most of those were relaxed by a learned potential and then loosely by DFT, which in a few left the potential's cell as it was.", "In our tests the cohesive energies of 22 transition metals missed by 0.4 eV per atom on average, and a compound carries its elements' errors in proportion.", "The states at the Fermi level are averaged over about 0.1 eV.", "A label such as Cu1 counts that element's sites, in the structure's order.", "The formation energy is relative to hcp Sc (ferromagnetic in r²SCAN, unlike the real metal; the moments lower that metal by about 40 meV per Sc atom), fcc Cu and fcc Au.", "Our list of phases has no other structure of this formula, so none was compared."], "values": {"formation_energy_eV_per_atom": -0.194, "energy_above_hull_meV_per_atom": 74, "cohesive_energy_eV_per_atom": 3.86, "band_gap_eV": 0.0, "states_at_fermi_level_per_eV_per_atom": 0.38, "unenhanced_sommerfeld_coefficient_mJ_per_K2_per_mol_of_atoms": 0.89, "density_g_per_cm3": 14.0, "volume_Å3_per_atom": 15.27, "magnetic_order": "none", "formation_energy_with_spin_orbit_eV_per_atom": -0.209, "band_gap_with_spin_orbit_eV": 0.0, "states_at_fermi_level_with_spin_orbit_per_eV_per_atom": 0.38, "dimensions_of_bonding": 3, "is_polar": false, "nearest_neighbours_Å": {"Cu–Au": 2.66, "Sc–Au": 2.77}, "neighbours": {"Sc": "8 Au (4 at 2.77 and 4 at 2.81 Å) and 4 Cu at 2.95 Å [cuboctahedron]", "Cu1": "8 Au at 2.71 Å and 4 Cu at 2.87 Å [cuboctahedron]", "Cu2": "8 Au (2 at 2.72, 4 at 2.78 and 2 at 2.81 Å), 2 Cu at 2.83 Å and 2 Sc at 2.95 Å [cuboctahedron]", "Cu3": "8 Au (2 at 2.66, 4 at 2.69 and 2 at 2.71 Å) and 4 Cu (2 at 2.87 and 2 at 2.99 Å) [cuboctahedron]", "Au1": "6 Cu (2 at 2.66, 2 at 2.71 and 2 at 2.81 Å), 2 Sc at 2.77 Å and 4 Au at 2.93 Å [cuboctahedron]", "Au2": "7 Cu at 2.69 to 2.78 Å, 1 Sc at 2.81 Å and 4 Au (2 at 2.86 and 2 at 2.93 Å) [cuboctahedron]"}, "lowest_mixture_of_other_formulas": [{"formula": "Cu3Au", "space_group": "Pm-3m", "share_of_atoms": 0.5, "formation_energy_eV_per_atom": -0.041, "structure_is_from": "the Materials Project"}, {"formula": "ScAu4", "space_group": "I4/m", "share_of_atoms": 0.417, "formation_energy_eV_per_atom": -0.582, "structure_is_from": "the Materials Project"}, {"formula": "CuAu", "space_group": "P4/mmm", "share_of_atoms": 0.083, "formation_energy_eV_per_atom": -0.055, "structure_is_from": "the Materials Project"}], "energy_above_that_mixture_meV_per_atom": 74}, "structure": {"cell": {"a": 4.113, "b": 12.341, "c": 7.217}, "sites": [["Sc", "2a", 0, 0, 0], ["Cu", "2d", 0, 0, 0.5], ["Cu", "4i", 0, 0.3288, 0], ["Cu", "4j", 0, 0.3381, 0.5], ["Au", "4l", 0, 0.5, 0.2565], ["Au", "8n", 0, 0.1693, 0.2599]], "relaxed_in": "r²SCAN", "before_relaxation": {"source": "a calculated one from the Alexandria database", "space_group": "Cmmm", "cell": {"a": 4.175, "b": 12.468, "c": 7.293}, "sites": [["Sc", "2a", 0, 0, 0], ["Cu", "2d", 0, 0, 0.5], ["Cu", "4i", 0, 0.3291, 0], ["Cu", "4j", 0, 0.3383, 0.5], ["Au", "4l", 0, 0.5, 0.2552], ["Au", "8n", 0, 0.1692, 0.2594]]}}, "notes_on_the_results": {"notes": ["No lower state came from starting with parallel spins."]}, "run_times": {"relaxation_and_ground_state": ["The learned potential PET-MAD, first guess at the structure, which DFT may not use (12 atoms): 13 s on 4 vCPUs (AMD EPYC).", "Our DFT code, r²SCAN single point, 5 runs (12 atoms): from 18 s (192 k-points, light settings) to 52 s (192 k-points, spin-polarised, light settings) on 4 vCPUs (Intel Xeon), summing to 2.9 min.", "Our DFT code, r²SCAN relaxation, 2 runs (12 atoms): 20 s (216 k-points, 8 steps) and 27 s (480 k-points, 6 steps) on 16 vCPUs.", "Our DFT code, r²SCAN single point with band energies (12 atoms, 240 k-points, bands at 208 k-points): 19 s on 16 vCPUs (Intel Xeon).", "Our DFT code, r²SCAN single point with density of states (12 atoms, 96 k-points, 768-point k-mesh for the density of states): 13 s on 16 vCPUs (Intel Xeon).", "Our DFT code, r²SCAN+SOC single point with density of states (12 atoms, 96 k-points, 768-point k-mesh for the density of states): 46 s on 16 vCPUs (Intel Xeon).", "Together these used 46 vCPU-minutes."]}}